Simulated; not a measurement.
{"formula": "Rb2YBiO4", "space_group": "P2/m", "property": "spin–orbit splittings at the band edges", "method": {"name": "r²SCAN with spin–orbit coupling", "program": "dft", "known_error": "In our tests on 11 semiconductors with no atom heavier than tellurium, r²SCAN's split-off energies were typically 5% under the measured ones (in Carrier and Wei, arXiv:cond-mat/0403409), while its gaps are usually too narrow, and its spin splittings have had only one test against measurement (Sakano et al., arXiv:1205.3005)."}, "notes": ["The bands, and so the gap, were made self-consistent with spin–orbit coupling, with no atom moved.", "The crystal has an inversion, which with time reversal keeps every level twofold, so no band's spins are split.", "Coordinates of k are in the reciprocal axes of the conventional cell.", "The remaining notes are on the crystal's structure and ground state.", "With spin–orbit coupling a gap in r²SCAN is usually too narrow, so it needn't be nearer the real one than the gap without."], "values": {"r²SCAN_gap_without_the_coupling_eV": 2.28, "r²SCAN_gap_with_the_coupling_eV": 1.96, "valence_top_at": "zone-boundary point k = (0, 0.5, 0.5)", "conduction_bottom_at": "zone-boundary point k = (0, 0, 0.5)", "valence_spin_splitting_meV": 0, "valence_spin_splitting_coefficient_α_eV_Å": 0, "conduction_spin_splitting_meV": 0, "conduction_spin_splitting_coefficient_α_eV_Å": 0}, "structure": {"cell": {"a": 6.168, "b": 3.542, "c": 6.824, "beta": 107.34}, "sites": [["Rb", "1a", 0, 0, 0], ["Rb", "1e", 0.5, 0.5, 0], ["Y", "1f", 0, 0.5, 0.5], ["Bi", "1g", 0.5, 0, 0.5], ["O", "2m", 0.215, 0, 0.6794], ["O", "2n", 0.2575, 0.5, 0.3136]], "relaxed_in": "r²SCAN", "starting_structure": "a calculated one from the Alexandria database"}, "ground_state": {"method": "r²SCAN", "program": "dft", "energy_above_hull_meV_per_atom": 69, "magnetic_order": "none"}, "notes_on_the_results": {"notes": ["Without the coupling, neither edge is a threefold level that lies clear of the other bands, so no split-off energy is given.", "The remaining notes are on the crystal's structure and ground state.", "Without spin–orbit coupling, a wide gap in r²SCAN of an oxide of Bi is typically within about 10% of the measured edge of absorption."]}, "run_times": {"this_property": ["r²SCAN+SOC single point with band energies (8 atoms, 72 k-points, with a search for the band edges over many further k-points): 4 s on 16 vCPUs (AMD EPYC)."]}}